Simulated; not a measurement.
{"formula": "NaBiO3", "space_group": "R-3", "property": "relaxed structure and ground state", "method": {"name": "r²SCAN", "program": "ABINIT 10.8.3", "in_general": "The crystal is relaxed with density functional theory in ABINIT, a plane-wave PAW code, using r²SCAN, a meta-GGA functional, with spin. DFT starts from a learned potential's guess (PET-MAD or PET-OMat) where that lies near the starting structure, and from the starting structure too where the guess goes far. A few collinear magnetic orders are tried wherever a moment survives, and the relaxation keeps the starting symmetry unless such an order lowers it. All this is at 0 K, for perfectly ordered crystals, without zero-point energy, spin–orbit coupling, a Hubbard U or long-range dispersion forces. ABINIT's PAW files are the JTH set, which was made with PBE.", "caveats": ["With this program's PAW files, the formation energies of some oxides, nitrides and fluorides lay 0.04 to 0.07 eV per atom from another program's in tests."]}, "values": {"volume_Å3_per_atom": 14.4, "density_g_per_cm3": 6.45, "formation_energy_eV_per_atom": -1.257, "band_gap_eV": 1.69, "least_direct_gap_eV": 1.82, "magnetic_order": "none"}, "structure": {"cell": {"a": 5.594, "c": 15.945}, "sites": [["Na", "6c", 0, 0, 0.1389], ["Bi", "6c", 0, 0, 0.3432], ["O", "18f", 0.0169, 0.3872, 0.9256]], "relaxed_in": "r²SCAN", "starting_structure": "a measured one from the Crystallography Open Database", "before_relaxation": {"space_group": "R-3", "cell": {"a": 5.567, "c": 15.989}, "sites": [["Na", "6c", 0, 0, 0.1446], ["Bi", "6c", 0, 0, 0.3428], ["O", "18f", 0.0174, 0.3888, 0.9256]]}}, "measured": ["Measured at an unlisted temperature: a = 5.567 Å and c = 15.989 Å (Kumada et al., Materials Research Bulletin 35, 2397, 2000; COD 1526788). The relaxed volume is 0.7% larger. In the measured cell, the relaxed fractional coordinates put every atom within 0.10 Å of its measured place."], "notes_on_the_results": {"notes": ["Relaxed NaBiO₃: space group R-3, 10 atoms in the primitive cell, 14.40 Å³ per atom, 6.45 g/cm³", "Neighbours: Na has 6 O (3 at 2.36 and 3 at 2.54 Å) [NaO₆ octahedron, angles 70 to 102°]. Bi has 6 O (3 at 2.10 and 3 at 2.15 Å) [BiO₆ octahedron, angles 80 to 98°]. O has 2 Bi at 2.10 and 2.15 Å and 2 Na at 2.36 and 2.54 Å. The shortest Bi–Bi distance is 3.25 Å, Na–Bi 3.26 Å and Na–Na 3.35 Å.", "Formation energy: −1.257 eV per atom, from bcc Na (space group Im-3m), rhombohedral Bi (space group R-3m) and O₂ molecules.", "Magnetism: no moments survive from a start with parallel spins.", "Band gap (r²SCAN): 1.69 eV, indirect, from a point near k = (0.56, −0.37, 0.38) to Γ. The least direct gap is 1.82 eV, at Γ. Here k is in the reciprocal axes of the conventional cell."]}, "run_times": {"this_calculation": ["ABINIT, r²SCAN single point, 2 runs (10 atoms): 1.8 min (50 k-points, spin-polarised, light settings) and 1.8 min (162 k-points) on 16 vCPUs (AMD EPYC).", "The learned potential PET-OMat, finite-difference Hessian to precondition DFT's relaxation (10 atoms): 8 s on 4 vCPUs (Intel Xeon).", "ABINIT, r²SCAN relaxation (10 atoms, 50 k-points, 3 steps): 3.8 min on 16 vCPUs (AMD EPYC).", "ABINIT, r²SCAN single point with band energies (10 atoms, 4×4×4 k-mesh, bands at 130 k-points): 2.6 min on 16 vCPUs (AMD EPYC).", "Together these used 2.7 vCPU-hours."]}}